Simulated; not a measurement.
{"series": "Core levels of the products of the adsorption of the methylchlorosilanes on bare β-Si₃N₄(0001)", "what_changes": "the number of Cl", "about": "These values are gathered from the members' own records, and the series may have further members that aren't given here. A pair of members is compared in the methods that have both. The methods disagree on it if two put it in opposite orders, each by more than any stated margin, and it's otherwise too close to tell if one is within that margin. Signs are counted likewise. A percentage is null where the mean size is within the margin. Agreement between methods doesn't show that they're right.", "quantities": [{"quantity": "Si 2p3/2 binding energy from the clean face's vacuum level, in eV", "methods_and_checks": ["Plane-wave PAW DFT in VASP 6.6.1, as the difference of total energies with and without a core hole, corrected on a surface for the hole's periodic images. Each functional takes the same structure, which r²SCAN+rVV10 in our DFT code relaxed, mostly from a learned potential's proposal. Each element's binding energies are tied to one measured line, so the functionals' agreement on their size shows little, and it's their changes between members that test them. The runs have a frozen core, and on our test molecules r²SCAN's 2p shifts of Al, Si, P and S were on average 6 to 7% larger than all-electron PySCF's, by up to 0.6 eV, and some metals' were off by as large a share or more. A small shift whose initial- and final-state parts nearly cancel can be off by a larger one. A member with unlike atoms of an element gives the sort that its note names. Unless the quantity names an element, that atom can be of another element from one member to the next, as the one that binds comes first. Outside metals each face has its own zero, its vacuum level, so a change of binding energy between faces includes that of their potentials, and spectra wouldn't show it as it stands. Members can differ in their site and coverage, and their own records have the known errors."], "members": [{"member": "SiMe4", "note": "2p3/2 of Si in C4H9Si, bonded to 4 C; its sort is unchecked against measurements", "r²SCAN": 106.18, "HSE06": 106.19, "PBEsol": 106.23}, {"member": "SiMe3Cl", "note": "2p3/2 of Si in C3H8Si, bonded to 3 C, and to N of the surface; its sort is unchecked against measurements", "r²SCAN": 106.12, "HSE06": 106.13, "PBEsol": 106.13}, {"member": "SiCl4", "note": "2p3/2 of Si in Cl3Si, bonded to 3 Cl, and to N of the surface; its sort is unchecked against measurements", "r²SCAN": 109.27, "HSE06": 109.37, "PBEsol": 109.04}], "agreement": {"margin": 0.1, "all methods": {"on_each_member's_sign": {"agree": 3, "disagree": 0}, "on_each_pair's_order": {"agree": 2, "disagree": 0, "too_close_to_tell": 1}}, "HSE06 against r²SCAN": {"on_each_member's_sign": {"agree": 3, "disagree": 0}, "on_each_pair's_order": {"agree": 2, "disagree": 0, "too_close_to_tell": 1}, "mean_difference": 0.04, "mean_absolute_difference_as_percent_of_the_mean_size": 0.0, "mean_absolute_difference_in_changes_between_members_as_percent_of_their_mean_size": 2.9}, "PBEsol against r²SCAN": {"on_each_member's_sign": {"agree": 3, "disagree": 0}, "on_each_pair's_order": {"agree": 2, "disagree": 0, "too_close_to_tell": 1}, "mean_difference": -0.0567, "mean_absolute_difference_as_percent_of_the_mean_size": 0.1, "mean_absolute_difference_in_changes_between_members_as_percent_of_their_mean_size": 8.9}}}, {"quantity": "shift of the named atom's line from the free molecule's, in eV", "methods_and_checks": ["Plane-wave PAW DFT in VASP 6.6.1, as the difference of total energies with and without a core hole, corrected on a surface for the hole's periodic images. Each functional takes the same structure, which r²SCAN+rVV10 in our DFT code relaxed, mostly from a learned potential's proposal. Each element's binding energies are tied to one measured line, so the functionals' agreement on their size shows little, and it's their changes between members that test them. The runs have a frozen core, and on our test molecules r²SCAN's 2p shifts of Al, Si, P and S were on average 6 to 7% larger than all-electron PySCF's, by up to 0.6 eV, and some metals' were off by as large a share or more. A small shift whose initial- and final-state parts nearly cancel can be off by a larger one. A member with unlike atoms of an element gives the sort that its note names. Unless the quantity names an element, that atom can be of another element from one member to the next, as the one that binds comes first. Outside metals each face has its own zero, its vacuum level, so a change of binding energy between faces includes that of their potentials, and spectra wouldn't show it as it stands. Members can differ in their site and coverage, and their own records have the known errors."], "members": [{"member": "SiMe4", "note": "2p3/2 of Si in C4H9Si, bonded to 4 C; counted from free SiMe4's Si bonded to 4 C; its sort is unchecked against measurements", "r²SCAN": 0.48, "HSE06": 0.47, "PBEsol": 0.49}, {"member": "SiMe3Cl", "note": "2p3/2 of Si in C3H8Si, bonded to 3 C, and to N of the surface; counted from free SiMe3Cl's Si bonded to 3 C and Cl; its sort is unchecked against measurements", "r²SCAN": -0.79, "HSE06": -0.82, "PBEsol": -0.76}, {"member": "SiCl4", "note": "2p3/2 of Si in Cl3Si, bonded to 3 Cl, and to N of the surface; counted from free SiCl4's Si bonded to 4 Cl; its sort is unchecked against measurements", "r²SCAN": -0.93, "HSE06": -0.91, "PBEsol": -0.95}], "agreement": {"margin": 0.1, "all methods": {"on_each_member's_sign": {"agree": 3, "disagree": 0}, "on_each_pair's_order": {"agree": 2, "disagree": 0, "too_close_to_tell": 1}}, "HSE06 against r²SCAN": {"on_each_member's_sign": {"agree": 3, "disagree": 0}, "on_each_pair's_order": {"agree": 2, "disagree": 0, "too_close_to_tell": 1}, "mean_difference": -0.00667, "mean_absolute_difference_as_percent_of_the_mean_size": 2.7, "mean_absolute_difference_in_changes_between_members_as_percent_of_their_mean_size": 3.5}, "PBEsol against r²SCAN": {"on_each_member's_sign": {"agree": 3, "disagree": 0}, "on_each_pair's_order": {"agree": 3, "disagree": 0}, "mean_difference": 0.00667, "mean_absolute_difference_as_percent_of_the_mean_size": 2.7, "mean_absolute_difference_in_changes_between_members_as_percent_of_their_mean_size": 3.5}}}, {"quantity": "C 1s binding energy from the clean face's vacuum level, in eV", "methods_and_checks": ["Plane-wave PAW DFT in VASP 6.6.1, as the difference of total energies with and without a core hole, corrected on a surface for the hole's periodic images. Each functional takes the same structure, which r²SCAN+rVV10 in our DFT code relaxed, mostly from a learned potential's proposal. Each element's binding energies are tied to one measured line, so the functionals' agreement on their size shows little, and it's their changes between members that test them. The runs have a frozen core, and on our test molecules r²SCAN's 2p shifts of Al, Si, P and S were on average 6 to 7% larger than all-electron PySCF's, by up to 0.6 eV, and some metals' were off by as large a share or more. A small shift whose initial- and final-state parts nearly cancel can be off by a larger one. A member with unlike atoms of an element gives the sort that its note names. Unless the quantity names an element, that atom can be of another element from one member to the next, as the one that binds comes first. Outside metals each face has its own zero, its vacuum level, so a change of binding energy between faces includes that of their potentials, and spectra wouldn't show it as it stands. Members can differ in their site and coverage, and their own records have the known errors."], "members": [{"member": "SiMe4", "note": "1s of C in C4H9Si, bonded to 2 H and Si, and to Si of the surface; its sort is unchecked against measurements", "r²SCAN": 289.41, "HSE06": 289.46, "PBEsol": 289.57}, {"member": "SiMe3Cl", "note": "1s of C in C3H8Si, bonded to 2 H and Si, and to Si of the surface; its sort is unchecked against measurements", "r²SCAN": 288.82, "HSE06": 288.85, "PBEsol": 288.98}], "agreement": {"margin": 0.1, "all methods": {"on_each_member's_sign": {"agree": 2, "disagree": 0}, "on_each_pair's_order": {"agree": 1, "disagree": 0}}, "HSE06 against r²SCAN": {"on_each_member's_sign": {"agree": 2, "disagree": 0}, "on_each_pair's_order": {"agree": 1, "disagree": 0}, "mean_difference": 0.04, "mean_absolute_difference_as_percent_of_the_mean_size": 0.0, "mean_absolute_difference_in_changes_between_members_as_percent_of_their_mean_size": 3.4}, "PBEsol against r²SCAN": {"on_each_member's_sign": {"agree": 2, "disagree": 0}, "on_each_pair's_order": {"agree": 1, "disagree": 0}, "mean_difference": 0.16, "mean_absolute_difference_as_percent_of_the_mean_size": 0.1, "mean_absolute_difference_in_changes_between_members_as_percent_of_their_mean_size": 0.0}}}, {"quantity": "shift from the substrate's own line, of a surface atom that the species has changed, in eV", "methods_and_checks": ["Plane-wave PAW DFT in VASP 6.6.1, as the difference of total energies with and without a core hole, corrected on a surface for the hole's periodic images. Each functional takes the same structure, which r²SCAN+rVV10 in our DFT code relaxed, mostly from a learned potential's proposal. Each element's binding energies are tied to one measured line, so the functionals' agreement on their size shows little, and it's their changes between members that test them. The runs have a frozen core, and on our test molecules r²SCAN's 2p shifts of Al, Si, P and S were on average 6 to 7% larger than all-electron PySCF's, by up to 0.6 eV, and some metals' were off by as large a share or more. A small shift whose initial- and final-state parts nearly cancel can be off by a larger one. A member with unlike atoms of an element gives the sort that its note names. Unless the quantity names an element, that atom can be of another element from one member to the next, as the one that binds comes first. Outside metals each face has its own zero, its vacuum level, so a change of binding energy between faces includes that of their potentials, and spectra wouldn't show it as it stands. Members can differ in their site and coverage, and their own records have the known errors."], "members": [{"member": "SiMe4", "note": "2p3/2 of surface Si bonded to 3 N, and to C of the species; its sort is unchecked against measurements", "r²SCAN": 0.25, "HSE06": 0.27, "PBEsol": 0.26}, {"member": "SiMe3Cl", "note": "2p3/2 of surface Si bonded to 3 N, and to C of the species; its sort is unchecked against measurements", "r²SCAN": -0.72, "HSE06": -0.7, "PBEsol": -0.66}, {"member": "SiCl4", "note": "2p3/2 of surface Si bonded to 3 N, and to Cl of the species; the mean of 1 at 0.51 and 1 at 1.20 in r²SCAN; its sort is unchecked against measurements", "r²SCAN": 0.85, "HSE06": 0.91, "PBEsol": 0.8}], "agreement": {"margin": 0.1, "all methods": {"on_each_member's_sign": {"agree": 3, "disagree": 0}, "on_each_pair's_order": {"agree": 3, "disagree": 0}}, "HSE06 against r²SCAN": {"on_each_member's_sign": {"agree": 3, "disagree": 0}, "on_each_pair's_order": {"agree": 3, "disagree": 0}, "mean_difference": 0.0333, "mean_absolute_difference_as_percent_of_the_mean_size": 5.5, "mean_absolute_difference_in_changes_between_members_as_percent_of_their_mean_size": 2.5}, "PBEsol against r²SCAN": {"on_each_member's_sign": {"agree": 3, "disagree": 0}, "on_each_pair's_order": {"agree": 3, "disagree": 0}, "mean_difference": 0.00667, "mean_absolute_difference_as_percent_of_the_mean_size": 6.6, "mean_absolute_difference_in_changes_between_members_as_percent_of_their_mean_size": 7.0}}}, {"quantity": "Cl 2p3/2 binding energy from the clean face's vacuum level, in eV", "methods_and_checks": ["Plane-wave PAW DFT in VASP 6.6.1, as the difference of total energies with and without a core hole, corrected on a surface for the hole's periodic images. Each functional takes the same structure, which r²SCAN+rVV10 in our DFT code relaxed, mostly from a learned potential's proposal. Each element's binding energies are tied to one measured line, so the functionals' agreement on their size shows little, and it's their changes between members that test them. The runs have a frozen core, and on our test molecules r²SCAN's 2p shifts of Al, Si, P and S were on average 6 to 7% larger than all-electron PySCF's, by up to 0.6 eV, and some metals' were off by as large a share or more. A small shift whose initial- and final-state parts nearly cancel can be off by a larger one. A member with unlike atoms of an element gives the sort that its note names. Unless the quantity names an element, that atom can be of another element from one member to the next, as the one that binds comes first. Outside metals each face has its own zero, its vacuum level, so a change of binding energy between faces includes that of their potentials, and spectra wouldn't show it as it stands. Members can differ in their site and coverage, and their own records have the known errors."], "members": [{"member": "SiMe3Cl", "note": "2p3/2 of Cl, bonded to Si of the surface; its sort is unchecked against measurements", "r²SCAN": 204.77, "HSE06": 204.74, "PBEsol": 204.82}, {"member": "SiCl4", "note": "2p3/2 of Cl, bonded to Si of the surface; its sort is unchecked against measurements", "r²SCAN": 204.96, "HSE06": 204.94, "PBEsol": 205.0}], "agreement": {"margin": 0.1, "all methods": {"on_each_member's_sign": {"agree": 2, "disagree": 0}, "on_each_pair's_order": {"agree": 1, "disagree": 0}}, "HSE06 against r²SCAN": {"on_each_member's_sign": {"agree": 2, "disagree": 0}, "on_each_pair's_order": {"agree": 1, "disagree": 0}, "mean_difference": -0.025, "mean_absolute_difference_as_percent_of_the_mean_size": 0.0, "mean_absolute_difference_in_changes_between_members_as_percent_of_their_mean_size": 5.3}, "PBEsol against r²SCAN": {"on_each_member's_sign": {"agree": 2, "disagree": 0}, "on_each_pair's_order": {"agree": 1, "disagree": 0}, "mean_difference": 0.045, "mean_absolute_difference_as_percent_of_the_mean_size": 0.0, "mean_absolute_difference_in_changes_between_members_as_percent_of_their_mean_size": 5.3}}}]}